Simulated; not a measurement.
{"formula": "La5CoSb2", "space_group": "Pbam", "property": "plasma frequency and Fermi velocity", "method": {"name": "r²SCAN+rVV10", "program": "The DFT code and BoltzTraP2 26.3.1", "known_error": "In our tests on 28 metals, its plasma frequencies missed the measured ones by 13% in the median and were mostly too high, most of all in the magnets Fe and FeSn, at 1.7 and 2.6 times the measured."}, "notes": ["BoltzTraP2 interpolated the bands from 540 irreducible k-points. The sums over the Fermi surface are at 300 K, without spin–orbit coupling. The plasma frequency is Drude's, unscreened. All electrons are taken to have one mean free path λ, which isn't calculated. Correlations that make electrons heavier are left out."], "structure": {"cell": {"a": 8.259, "b": 12.498, "c": 4.728}, "sites": [["La", "2a", 0, 0, 0], ["La", "4g", 0.1096, 0.3143, 0], ["La", "4h", 0.2046, 0.5586, 0.5], ["Co", "2c", 0, 0.5, 0], ["Sb", "4h", 0.0939, 0.8235, 0.5]], "relaxed_in": "r²SCAN+rVV10", "starting_structure": "a calculated one from the Alexandria database"}, "values": {"plasma_frequency_eV": 1.76, "rms_fermi_velocity_1e5_m_per_s": 2.22, "resistivity_times_mean_free_path_1e-16_ohm_m2": 38.4, "lowest_plasma_frequency_eV": 1.21, "highest_plasma_frequency_eV": 2.09, "resistivity_times_mean_free_path_along_best_axis_1e-16_ohm_m2": 28.7, "resistivity_times_mean_free_path_along_worst_axis_1e-16_ohm_m2": 72.8}, "ground_state": {"method": "r²SCAN+rVV10", "program": "dft", "energy_above_hull_meV_per_atom": 0, "magnetic_order": "none"}, "notes_on_the_results": {"notes": ["The plasma frequency is 2.09 eV along c, 1.85 along a and 1.21 along b, with a root mean square of 1.76. On their own k-mesh, these sums have 0.73 states per eV and atom at the Fermi level.", "The resistivity times λ is 28.7 × 10⁻¹⁶ Ω m² along c, 33.9 along a and 72.8 along b, with a harmonic mean of 38.4."]}, "run_times": {"this_property": ["r²SCAN+rVV10 single point with band energies, 7 runs (16 atoms, 120 k-points): from 37 s (bands at 204 k-points) to 74 s (bands at 540 k-points) on 16 vCPUs, summing to 6.1 min.", "BoltzTraP2, band interpolation and Boltzmann transport, 4 runs (16 atoms, 12 bands): from 2 s (40 irreducible k-points) to 4 s (540 irreducible k-points) on 4 vCPUs (AMD EPYC), summing to 12 s.", "Together these used 98 vCPU-minutes."]}}